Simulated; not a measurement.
{"material": "amorphous Si₂₅Se₆₀Te₁₅", "nominal_atomic_percent": {"Se": 60.0, "Si": 25.0, "Te": 15.0}, "how_its_cells_were_made": "A learned potential (a NEP) cooled 6 melts of about 100 atoms (starting temperature 1200 K) at 0.7 K/ps, under 0.3 GPa, and another, PET-MAD, annealed them. VASP, in r²SCAN+rVV10 without spin, then relaxed each glass's atoms and volume at 0 K. The melts were cooled under a load, which was chosen to bring six trial glasses near their measured densities. So fast a quench leaves more disorder than a real glass has, and the composition may really crystallise or unmix.", "cell": "Number 3 of 6. One cell's values scatter about the glass's.", "atoms_in_the_cell": {"Se": 60, "Si": 25, "Te": 15}, "structure": {"method": "A learned potential's quench, last relaxed in r²SCAN+rVV10 by our DFT code.", "cubic_cell_side_angstrom": 14.753, "positions_angstrom": {"Se": [[6.52, 0.48, 3.67], [1.07, 10.45, 12.38], [4.52, 2.36, 5.64], [10.7, 14.58, 3.21], [3.41, 13.12, 10.98], [4.59, 6.34, 14.53], [4.33, 3.31, 2.23], [12.28, 2.44, 12.22], [2.95, 9.14, 2.89], [8.26, 5.38, 14.7], [4.46, 7.77, 7.94], [1.07, 1.19, 9.99], [1.14, 7.6, 10.37], [11.45, 0.97, 9.21], [7.0, 4.86, 7.6], [7.59, 8.22, 9.43], [9.94, 9.47, 0.26], [6.62, 5.06, 11.32], [2.17, 4.58, 7.69], [10.27, 5.05, 5.62], [4.72, 1.76, 10.01], [12.72, 11.11, 9.11], [2.15, 10.55, 8.57], [10.67, 2.61, 0.59], [1.26, 12.2, 1.46], [4.16, 6.06, 4.92], [10.01, 6.07, 11.18], [2.53, 0.21, 3.36], [1.39, 5.92, 2.4], [10.15, 13.28, 0.08], [7.28, 4.4, 3.79], [4.43, 9.38, 11.41], [4.07, 13.87, 14.71], [5.0, 2.63, 13.63], [0.64, 7.28, 14.17], [10.8, 11.23, 3.29], [6.89, 11.42, 14.43], [1.12, 7.57, 5.78], [11.79, 6.2, 14.59], [1.76, 1.24, 12.32], [12.54, 8.82, 11.91], [1.48, 11.6, 5.21], [14.2, 9.32, 2.97], [3.44, 14.03, 7.56], [12.49, 13.43, 11.84], [8.42, 11.33, 3.16], [0.72, 0.88, 6.93], [0.72, 4.32, 4.11], [3.05, 4.74, 11.59], [13.6, 5.37, 11.67], [14.48, 3.62, 0.25], [4.9, 12.03, 2.86], [13.09, 11.38, 0.15], [6.74, 8.33, 1.95], [7.41, 8.27, 12.94], [7.29, 14.73, 1.5], [7.55, 7.73, 5.67], [10.73, 6.46, 7.44], [9.12, 0.57, 12.29], [13.65, 0.22, 0.4]], "Si": [[5.89, 12.98, 1.03], [4.44, 1.44, 3.53], [12.72, 2.19, 14.44], [7.99, 10.11, 1.24], [5.06, 4.1, 4.24], [13.89, 5.55, 13.95], [1.29, 10.68, 3.16], [6.63, 7.13, 7.67], [1.16, 7.88, 3.51], [6.73, 7.11, 0.03], [0.04, 8.39, 12.23], [11.86, 6.69, 12.37], [10.98, 11.36, 0.99], [2.28, 9.57, 10.63], [11.23, 0.56, 11.47], [3.7, 12.22, 8.92], [2.03, 5.48, 5.6], [3.19, 13.27, 1.98], [3.11, 0.2, 9.63], [5.51, 9.19, 9.39], [12.32, 13.41, 14.13], [4.93, 4.79, 12.87], [8.18, 6.16, 12.55], [3.58, 2.53, 11.86], [8.02, 5.49, 5.64]], "Te": [[9.72, 2.79, 9.02], [7.87, 1.46, 7.29], [13.59, 9.1, 7.71], [11.52, 8.55, 6.1], [8.99, 13.8, 7.09], [9.22, 11.22, 11.43], [13.8, 2.68, 6.28], [11.03, 2.4, 3.08], [10.21, 10.42, 9.03], [14.41, 4.61, 8.12], [7.89, 13.56, 10.85], [13.74, 12.56, 5.29], [6.0, 11.43, 8.36], [11.29, 14.47, 5.66], [14.13, 13.54, 7.8]]}}, "density": {"method": "The volume that VASP's r²SCAN+rVV10 gave after the learned potential's quench.", "known_error": "It was about 4% under the measured density in 32 chalcogenide glasses and films.", "g_per_cm3": 3.8}, "thermal_conductivity": {"method": "Calculated by the harmonic theory of Allen and Feldman, in r²SCAN+rVV10 without spin, by our plane-wave PAW DFT code. That relaxed the cell's atoms again at its volume, to 0.003 eV/Å, and found its force constants by perturbation theory, at 300 eV and Γ. They were interpolated to 4×4×4 wavevectors, with the long-ranged forces of the Born charges. A mode's diffusivity sums its couplings to the others by the heat flux, and we gave that sum's delta function a Gaussian's standard deviation of 0.44 meV, which is four spacings of the lower half of the modes. The modes have Bose–Einstein statistics, and the structure is frozen at every temperature. Anharmonicity, the long free paths of sound waves, any electrons' heat and a film's interfaces are left out.", "known_error": "It usually reads low, and it failed its check on changes. For about 35 chalcogenide glasses and films at room temperature, it gave a median of about 0.75 of the measured value, and 0.6 to 1.15 for eight in ten. Most bulk selenides read about 0.7, as did Ge₂Sb₂Te₅, the best-measured film, while one laboratory's films and two Te-rich glasses mostly read high. It followed the changes among bulk Ge–Ga–Se glasses, but among like tellurides it did worse than assuming none. Other temperatures are unchecked, and many such glasses soften or crystallise below 600 K.", "at_300_k_w_per_m_k": 0.138, "along_x_y_and_z_at_300_k_w_per_m_k": [0.121, 0.202, 0.092], "by_temperature_w_per_m_k": {"100 K": 0.113, "150 K": 0.124, "200 K": 0.131, "250 K": 0.135, "300 K": 0.138, "400 K": 0.142, "500 K": 0.144, "600 K": 0.145}}, "dielectric_response": {"method": "Perturbation theory in r²SCAN+rVV10 by our DFT code, on one shifted k-point, with the ions' part from the harmonic modes at Γ. One soft mode can dominate that part in a cell.", "known_error": "These weren't checked against measurements, and defect levels in a quenched cell's gap can inflate them. In 99 chalcogenide cells the electronic constant was a median 6% above that of a method in VASP, and the static one 9%.", "electronic_dielectric_constant": 5.63, "static_dielectric_constant": 7.51, "mean_born_charges_e": {"Se": -1.03, "Si": 2.27, "Te": 0.33}}, "run_times": ["r²SCAN+rVV10 relaxation, perturbation theory with a field and Allen–Feldman sums in our DFT code (100 atoms): 988 s on 16 vCPUs (AMD EPYC)."]}